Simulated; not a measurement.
{"property": "capture of carriers at a defect's level", "host": "α-quartz SiO₂", "formula": "SiO2", "space_group": "P3_221", "defect": "Ge on a site of Si next to a vacancy of Si", "symbol": "Ge_Si–v_Si", "level": "(-2/-3)", "method": "Every value is calculated by DFT, and not measured, in our plane-wave PAW DFT code. Each is under its method's name: the screened hybrid HSE06; DD-r²SCAN, which is r²SCAN with a share of 1/ε∞ = 0.417 of unscreened exact exchange; the middle-range hybrid HISS; or plain r²SCAN, whose gap is too narrow. The cell has 144 sites, on r²SCAN's lattice, with one mean-value k-point and smooth cutoffs centred on 510 eV (HSE06 and HISS) and 540 eV (DD-r²SCAN and r²SCAN). Each charge's start came from a search of many sites, shapes and spins in r²SCAN and HSE06, on an earlier build. HSE06 relaxed those starts. To find two states that a downhill path joins, one charge's structure is then given the other charge and relaxed. Each method relaxed both states at those spins, and followed each along the line through the minima, with closed shells kept unpolarised. Lower electronic states were searched for at both minima's structures, and not at the other points. The points take a looser SCF tolerance than the default, which moved a test's energy by under 0.2 meV. Where the carrier leaves its orbital on the defect, the difference of the two curves is extended as a straight line. Levels have Kumagai and Oba's correction (Phys. Rev. B 89, 195205), and count from that method's own band edges. The ions beyond the cell are added, as a second vibration that a point charge displaces, to the relaxation energies, Huang–Rhys factors, light, barriers and cross-sections. Cross-sections follow Alkauskas, Yan and Van de Walle (Phys. Rev. B 90, 075202), on each method's anharmonic curves. All take HSE06's electron–phonon coupling with the bands within 26 meV of the edge, uncorrected for the cell's charge, and a point charge's Sommerfeld factor at HSE06's harmonic mean mass. That analysis is by our own code. There is no spin–orbit coupling, dispersion term, vibrational entropy or narrowing of the gap by vibrations.", "lab_check": {"result": "This kind missed most of the marks that were set before it was compared with measurements. Only its levels passed. The figures are HSE06's, mostly for Si, Ge and GaN, and no gate oxide or silicon nitride was checked.", "levels": "Passed in HSE06 and DD-r²SCAN, and missed in the other two. 55 of 57 were found, and missed by 0.13 eV on average (10% of the gap), and by up to 0.67. DD-r²SCAN's missed by 0.13, HISS's by 0.18 and r²SCAN's by 0.28. Differences within a host missed by 0.14 eV, which is 90% of their mean size, though those over 0.2 eV had the right sign in 93% of pairs. The only three in oxides (Ga₂O₃ and ZnO) were all about 0.4 eV too shallow (34 to 71% of their depth). HSE06's gaps of GaN and AlN are 8% too narrow, and the other hybrids' 5 to 16% too wide. Oxides' gaps may be further off.", "relaxation_energies": "Missed. 20 were too large by 0.17 eV on average (53% of the measured mean), as an offset and not a factor, and the other hybrids' were larger still. In GaN about 0.07 eV of that comes from how the measured ones are defined. Changes within a host were good to 28%, and those over 0.1 eV had the right sign in 96% of pairs. Ten phonon energies were 37% too low, largely as they leave out the ions beyond the cell.", "light": "Missed. All 16 energies were too low, by 0.45 eV on average (17%; DD-r²SCAN's missed by 12% and HISS's by 11%) and by up to 1.3 in ZnO, though changes over 0.2 eV within a host all had the right sign. Ten widths in GaN were within 11% on average, but their order was unreliable.", "cross_sections": "Missed badly. 30 of 44 got a value. The 16 that release under three times their relaxation energy were off by a median factor of 10, and by up to 10⁵. The other 14 were off by a median factor of about 6,000, and by up to 10¹⁰ or more, nearly all too low, as were all 7 at attractive centres.", "barriers": "Missed. The cross-sections' own had a value for only 11, which missed by 0.02 eV on average, or as much as their size. Of the 16 classical barriers on the curves, 8 were under 0.1 eV, and the rest were 0.12 to 2.3 eV. So a high barrier or a small cross-section here doesn't show that the real capture is slow."}, "known_error": "A random sample, of 69 levels of 25 defects, was repeated in HSE06 in a cell about twice as large, at one k-point. In gaps over 2 eV the levels moved by 0.3% of the gap on average, the relaxation energies by 1.5% of their mean and the barriers by 5% of theirs. In narrower gaps those were 1.3%, 7% and 27%, the last mostly in a few cases. Cross-sections typically moved under twofold, but at worst by over 10⁵ (in Ge). By the later, fuller set of those repeats, about one in nine distances between the minima, and one in seven Huang–Rhys factors, moved by 10% or more. Searching 26 crossings in all coordinates changed their barriers by about 20% of their mean, and lowered 5 by over 0.1 eV. In a small cell, VASP's HSE06 repeated 172 sums of the two relaxation energies to 0.3% of their mean in the wider gaps, and to 0.5% in the narrower. In one more it ended in another electronic state, and was 55% higher. A barrier that rests on an extended curve is rough. Searching 61 defects again, with three times the random moves, found a lower state at 7 of their 183 stable charges (4%).", "definitions": "Q is the mass-weighted distance along the straight line from the higher charge's minimum (x = 0) to the lower's (x = 1). A charge's relaxation energy is its energy at the other's structure above its own minimum. Its phonon energy is from the cell's curvature along Q about that minimum, and its Huang–Rhys factor counts the phonons in its relaxation. A barrier on the curves is the least classical energy at which the two states meet, with the carrier at its band's edge. Tunnelling or a crossing off the line can make a real activation energy far lower, and a repulsive centre's field adds to it. Marcus's is (released − λ)²/4λ, for the mean relaxation energy λ, where the two are within twofold. A capture is inverted if it releases more than the final charge's relaxation energy. Light's energies are vertical ones, between the level and that band's edge. They're given where they lie in the gap and both charges keep the carrier on the defect, and don't show that it glows. A width is at half height, for a Gaussian. It takes one vibration along the line for all those in the cell, and so is narrower than they would give wherever soft and stiff ones both take part. A cross-section is for direct capture by many phonons alone, into one final structure, and is the coefficient over √(3kT/m), with the density-of-states mass. It leaves out capture through excited or hydrogen-like states, other vibrations, Auger capture and light, so a real one can be far larger. The carrier is taken to be in its band, though many oxides trap holes by themselves. A host's atom between the sites, with an empty site beside it, has sometimes just swung aside by about 1 Å, with its bonds whole. A small v is a vacancy.", "notes_with_values_in_HSE06_unless_they_name_another_method": ["Some of these results are doubtful; see the notes after them."], "band_gap_eV": {"HSE06": 7.82, "DD-r²SCAN": 10.58, "HISS": 8.97, "r²SCAN": 6.61}, "level_above_valence_band_eV": {"HSE06": 6.38, "DD-r²SCAN": 8.08, "HISS": 7.28, "r²SCAN": 5.16}, "distance_between_the_minima_u½Å": {"HSE06": 7.99, "DD-r²SCAN": 8.37, "HISS": 8.24, "r²SCAN": 7.81}, "longest_move_of_an_atom_Å": {"HSE06": 0.63, "DD-r²SCAN": 0.65, "HISS": 0.64, "r²SCAN": 0.62}, "part_of_each_relaxation_energy_from_ions_beyond_the_cell_eV": 0.33, "states": [{"charge": -2, "net_spin_μB": 0, "structure_in_HSE06": "One Ge lies 0.89 Å from a 4-fold site of Si, with 5 O at 1.74 to 2.00 Å. A 4-fold site of Si is empty, 2.28 Å from the Ge. Of the host's other atoms, these have drawn together: Si–O from 3.53 to 1.84 Å and O–O from 2.64 to 1.44 Å.", "relaxation_energy_eV": {"HSE06": 3.01, "DD-r²SCAN": 3.5, "HISS": 3.52, "r²SCAN": 2.31}, "phonon_energy_meV": {"HSE06": 38, "DD-r²SCAN": 37, "HISS": 39, "r²SCAN": 36}, "Huang_Rhys_factor": {"HSE06": 73.0, "DD-r²SCAN": 88.0, "HISS": 85.0, "r²SCAN": 57.0}}, {"charge": -3, "net_spin_μB": 1, "structure_in_HSE06": "One Si lies between the sites, with 4 O at 1.58 to 1.68 Å. One Ge lies 0.87 Å from a 4-fold site of Si, with 5 O at 1.71 to 2.10 Å. A 4-fold site of Si is empty, 1.30 Å from the Si and 4.72 Å from the Ge. A 4-fold site of Si is empty, 2.06 Å from the Si and 2.24 Å from the Ge. The two empty sites are 3.06 Å apart. Those two atoms are 3.98 Å apart.", "relaxation_is_a_rough_one_from_an_extended_curve_in": "HSE06, DD-r²SCAN, HISS and r²SCAN", "relaxation_energy_eV": {"HSE06": 4.09, "DD-r²SCAN": 4.76, "HISS": 4.6, "r²SCAN": 3.81}, "phonon_energy_meV": {"HSE06": 20, "DD-r²SCAN": 20, "HISS": 20, "r²SCAN": 20}, "Huang_Rhys_factor": {"HSE06": 190.0, "DD-r²SCAN": 220.0, "HISS": 220.0, "r²SCAN": 180.0}}], "electron_capture": {"reaction": "Ge_Si–v_Si(-2) + e⁻ → Ge_Si–v_Si(-3)", "centre": "repulsive", "energy_released_eV": {"HSE06": 1.44, "DD-r²SCAN": 2.5, "HISS": 1.7, "r²SCAN": 1.45}, "Marcus's_barrier_eV": {"HSE06": 0.31, "DD-r²SCAN": 0.16, "HISS": 0.34, "r²SCAN": 0.21}, "absorbed_light_that_frees_the_carrier_eV": {"HSE06": 4.45, "DD-r²SCAN": 6.01, "HISS": 5.22, "r²SCAN": 3.76}, "doubts_on_the_cross_section": "A point charge overstates the repulsion of so heavy or weakly screened a carrier.", "direct_multiphonon_cross_section_at_300_K_cm²": {"HSE06": "under 1e-24", "DD-r²SCAN": "under 1e-24", "HISS": "under 1e-24", "r²SCAN": "under 1e-24"}, "in_HSE06": {"coupling_eV_per_u½Å": 0.0043, "coupling_taken_at": "Ge_Si–v_Si(-3)", "Sommerfeld_factor_at_300_K": 1.3e-08}}, "hole_capture": {"reaction": "Ge_Si–v_Si(-3) + h⁺ → Ge_Si–v_Si(-2)", "centre": "attractive", "energy_released_eV": {"HSE06": 6.38, "DD-r²SCAN": 8.08, "HISS": 7.28, "r²SCAN": 5.16}, "barrier_on_the_curves_eV": {"HSE06": "not found, as the level stops moving", "DD-r²SCAN": "not found, as the level stops moving", "HISS": "not found, as the level stops moving", "r²SCAN": "not found, as the level stops moving"}, "Marcus's_barrier_eV": {"HSE06": 0.57, "DD-r²SCAN": 0.94, "HISS": 0.64, "r²SCAN": 0.36}, "emitted_light_eV": {"HSE06": 3.37, "DD-r²SCAN": 4.57, "HISS": 3.76, "r²SCAN": 2.85}, "its_width_at_0_K_eV": {"HSE06": 0.54, "DD-r²SCAN": 0.58, "HISS": 0.57}, "no_cross_section": "No usable electron–phonon coupling was obtained."}, "agreement_between_methods": {"the_level_lies": {"in the gap's upper half": "HSE06, DD-r²SCAN, HISS and r²SCAN"}, "the_electron's_capture_is": {"not inverted": "HSE06, DD-r²SCAN, HISS and r²SCAN"}, "the_hole's_capture_is": {"inverted": "HSE06, DD-r²SCAN, HISS and r²SCAN"}, "range_of_λ_among_the_hybrids_as_percent_of_its_mean": 15}, "atoms_in_HSE06": {"orbital_that_takes_the_carrier": "By Löwdin's projections at x = 0.5 and one k-point, which can make like atoms differ, it has 45% on O1 (mostly p) and 43% on O2 (mostly p), and 0% on the half of the atoms that is furthest from the defect.", "bonds_and_near_distances_that_change_most_Å_from_-2_to_-3": ["O8–Si1 1.910 → 2.877", "O2–O1 1.436 → 2.191", "Si1–O6 1.845 → 1.682", "O2–O6 2.536 → 2.681", "O3–O6 3.432 → 3.563", "Si1–O2 1.693 → 1.580", "O1–O6 2.634 → 2.741", "O7–Ge1 1.997 → 2.101", "O1–Ge1 1.797 → 1.710"], "columns": "atom | place at x = 0, in Å from the defect's middle | move to x = 1, in Å | moments at x = 0 and 1, in μB | Bader charges likewise", "nearest_atoms": ["Ge1 | -1.00 -0.02 0.53 | 0.09 -0.01 0.09 | 0.00 0.01 | 2.64 2.61", "O1 | 0.28 -1.22 0.16 | 0.20 0.20 0.45 | 0.00 0.47 | -0.63 -0.96", "O2 | 0.50 -1.39 -1.25 | 0.18 0.27 -0.32 | 0.00 0.48 | -0.83 -1.22", "O3 | -0.21 1.25 -0.72 | -0.04 0.10 0.10 | 0.00 -0.01 | -1.54 -1.55", "O4 | -2.51 0.19 -0.31 | 0.08 -0.16 0.04 | 0.00 0.00 | -1.53 -1.53", "O5 | -1.05 1.02 1.95 | -0.11 0.06 0.03 | 0.00 0.00 | -1.51 -1.52", "O6 | 2.74 -0.50 -0.46 | 0.19 0.23 0.10 | 0.00 0.00 | -1.64 -1.67", "O7 | -1.78 -1.42 1.73 | -0.08 -0.01 0.14 | 0.00 0.01 | -1.56 -1.59", "Si1 | 2.10 -1.74 -1.67 | 0.13 0.36 0.25 | 0.00 0.02 | 3.33 3.32", "O8 | 1.30 -2.94 -2.93 | -0.16 -0.60 -0.06 | 0.00 0.01 | -1.64 -1.61", "O9 | 0.53 -5.48 -3.42 | -0.21 -0.46 -0.38 | 0.00 0.00 | -1.68 -1.68"]}, "curves_in_HSE06": {"columns": "x | Q in u½Å | the cell's energy in eV above its own minimum, of Ge_Si–v_Si(-2) | of Ge_Si–v_Si(-3). Brackets mark a point that the curve leaves out, as one charge's electrons are changing their state there or before it, and a dash one that wasn't obtained.", "points": ["-0.38 | -3.00 | 2.659 | (5.851)", "-0.30 | -2.37 | 1.448 | (4.644)", "-0.21 | -1.68 | 0.632 | (3.829)", "-0.14 | -1.14 | 0.259 | (3.454)", "0.00 | 0.00 | 0.000 | (3.151)", "0.17 | 1.33 | 0.217 | 2.531", "0.33 | 2.66 | 0.681 | 1.536", "0.50 | 4.00 | 1.219 | 0.813", "0.67 | 5.33 | 1.745 | 0.346", "0.83 | 6.66 | 2.225 | 0.084", "1.00 | 7.99 | 2.680 | 0.000", "1.21 | 9.70 | 3.299 | 0.138", "1.44 | 11.55 | 4.113 | 0.609", "1.67 | 13.34 | 5.138 | 1.415", "1.90 | 15.15 | (6.501) | 2.618"]}, "host_crystal": {"primitive_cell_Å": ["4.9192 0.0000 0.0000", "-2.4596 4.2602 0.0000", "0.0000 0.0000 5.4160"], "supercell_matrix": [[-2, 1, 0], [-2, -3, 0], [2, 1, 2]], "nearest_image_Å": 13, "means_over_directions_in_r²SCAN": {"optical_permittivity": 2.4, "static_permittivity": 4.5, "mean_longitudinal_optical_phonon_meV": 124}, "masses_of_one_band_and_valley_in_HSE06": {"electron": {"density_of_states": 0.49, "harmonic_mean": 0.49}, "hole": {"density_of_states": 4.2, "harmonic_mean": 3.0}}}, "notes_on_the_results": {"notes_with_values_in_HSE06_unless_they_name_another_method": ["This Ge_Si–v_Si(-2) lies 0.50 eV above the lowest that was found at that charge, which is no longer the defect as it's named. The level between the two charges' lowest states is at 6.15 eV from the valence band's edge.", "The search for starts, in HSE06 or r²SCAN, met a state well under its own lowest Ge_Si–v_Si(-2), at this charge or another, in which the host had rearranged further or another defect had formed. That state wasn't taken as a start.", "At the other charge's structure Ge_Si–v_Si(-2) has a lower electronic state than the one whose values are given: by 0.57 eV in HSE06 (net spin 0 μB), 1.40 eV in DD-r²SCAN (net spin 0 μB), 0.98 eV in HISS (net spin 0 μB) and 0.41 eV in r²SCAN (net spin 2 μB).", "This Ge_Si–v_Si(-3) lies 0.74 eV above the lowest that was found at that charge, and so is metastable. The level between the two charges' lowest states is at 6.15 eV from the valence band's edge.", "Ge_Si–v_Si(-3) is never the lowest charge (a negative U), by at least 0.25 eV: -2 and -4 are equal at 5.39 eV from the valence band's edge.", "In HSE06, DD-r²SCAN, HISS and r²SCAN the charge correction of Ge_Si–v_Si(-3) is large or fits poorly, so the level is less sure.", "In HSE06, DD-r²SCAN, HISS and r²SCAN the level stops moving along the line before it reaches the valence band. An excited state, which an extended curve may follow, or other motions could still take it there, so this doesn't show that holes are captured slowly.", "In HSE06, DD-r²SCAN, HISS and r²SCAN an atom moves by over 0.6 Å, so one straight vibration describes the change only roughly.", "A level that involves a strongly relaxed state can depend on the cell. "]}, "run_times": ["HSE06 relaxation and search for lower electronic states in our DFT code, 4 runs (143 atoms): 18 to 34 s each on one H100.", "HSE06 in our DFT code: both charges' relaxations, the points of both curves, and the searches for lower electronic states (143 atoms): 194 s on one H100.", "HSE06 relaxation of the perfect supercell, and band edges in the primitive cell, in our DFT code (144 atoms): 15 s on one H200.", "HSE06 electron–phonon couplings with the band edges in our DFT code (143 atoms): 102 s on one H100.", "DD-r²SCAN in our DFT code: both charges' relaxations, the points of both curves, and the searches for lower electronic states (143 atoms): 290 s on one H100.", "DD-r²SCAN relaxation of the perfect supercell, and band edges in the primitive cell, in our DFT code (144 atoms): 14 s on one H200.", "HISS in our DFT code: both charges' relaxations, the points of both curves, and the searches for lower electronic states (143 atoms): 245 s on one H100.", "HISS relaxation of the perfect supercell, and band edges in the primitive cell, in our DFT code (144 atoms): 24 s on one H200.", "r²SCAN in our DFT code: both charges' relaxations, the points of both curves, and the searches for lower electronic states (143 atoms): 777 s on 32 vCPUs (Intel Xeon 6975P-C).", "r²SCAN relaxation of the perfect supercell, and band edges in the primitive cell, in our DFT code (144 atoms): 10 s on 32 vCPUs (AMD EPYC)."]}